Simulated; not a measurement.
{"formula": "MgB4", "space_group": "Pnma", "property": "a structure, formation energy and energy above competing phases from up to four learned potentials", "method": {"name": "a look by learned potentials, starting from the crystal as relaxed in r²SCAN", "program": "UPET 0.3.1; MACE 0.3.16; ASE 3.30", "run_in": "the learned potential PET-MAD", "as_run": ["Learned potentials relaxed the crystal again, with its symmetry kept, so the structure and all values here come from their relaxations and not from DFT's. They give no moments and no gap. This is PET-MAD's structure."], "in_general": "Up to four learned potentials, and not DFT, relax the crystal, its elements and its likeliest competing phases: PET-MAD 1.6 and PET-OMATPES, which learned r²SCAN, and PET-OMat and MACE-MPA-0, which learned PBE. The first that suits it gives the values. None has dispersion or tells magnetic orders apart. For nine in ten dense, nonmagnetic crystals, volume was within 1% of r²SCAN's, and energy above competing phases within 25 meV per atom. ASE relaxes each structure, and our own scripts compare their energies. A gas is taken as a solid, with a fixed correction to r²SCAN's gas in the potentials that learned that functional."}, "notes": ["potential | learned from | space group | volume (Å³ per atom) | formation energy (eV per atom) | height above the lowest mixture (meV per atom)", "Fixed settings of the potentials' relaxations of a crystal and its competing phases, unless a run says otherwise: BFGS moves the atoms and the cell together, in steps of up to 0.15 Å, until the forces are under 0.003 eV/Å or ten energies in a row lie within 0.04 meV per atom. It stops after 300 steps, or fewer in a cell of over 20 atoms, and has then settled only if its energy moved by under 2 meV per atom in the last fifth of those steps."], "caution": "Some of these results are doubtful; see the notes after them.", "values": {"volume_in_a_learned_potential_at_its_own_relaxed_structure_in_Å³_per_atom": 8.96, "formation_energy_in_a_learned_potential_at_its_own_relaxed_structures_in_eV_per_atom": -0.167, "energy_above_competing_phases_in_a_learned_potential_at_its_own_relaxed_structures_in_meV_per_atom": 19}, "structure": {"cell": {"a": 5.484, "b": 4.38, "c": 7.398}, "sites": [["Mg", "4c", 0.0431, 0.25, 0.1387], ["B", "4c", 0.0521, 0.25, 0.6478], ["B", "4c", 0.2214, 0.25, 0.8477], ["B", "8d", 0.1328, 0.0581, 0.4372]], "relaxed_in": "r²SCAN", "starting_structure": "a measured one from the Crystallography Open Database"}, "notes_on_the_results": {"notes": ["Learned potentials relaxed the crystal again, with its symmetry kept, so the structure and all values here come from their relaxations and not from DFT's. They give no moments and no gap. This is PET-MAD's structure.", "Relaxed MgB₄: space group Pnma, 20 atoms in the primitive cell, 8.96 Å³ per atom, 2.50 g/cm³", "{\"group\": \"Pnma\", \"cell\": {\"a\": 5.457, \"b\": 4.376, \"c\": 7.506}, \"sites\": [[\"Mg\", \"4c\", 0.0537, 0.25, 0.1353], [\"B\", \"4c\", 0.0613, 0.25, 0.6447], [\"B\", \"4c\", 0.2268, 0.25, 0.843], [\"B\", \"8d\", 0.1316, 0.0586, 0.4347]]}", "Neighbours: Mg has 15 B at 2.39 to 3.03 Å and 2 Mg at 3.04 Å [2 more B at 3.30 Å]. B1 has 6 B (1 at 1.74, 2 at 1.81 and 3 at 1.83 Å) and 2 Mg at 2.81 Å. B2 has 4 B (2 at 1.70, 1 at 1.74 and 1 at 1.83 Å) and 3 Mg (1 at 2.39 and 2 at 2.67 Å). B3 has 5 B at 1.68 to 1.83 Å and 3 Mg (1 at 2.44, 1 at 2.51 and 1 at 2.65 Å).", "PET-MAD | r²SCAN | Pnma | 8.96 | −0.167 | 19", "PET-OMATPES | r²SCAN | Pnma | 8.89 | −0.153 | 13", "PET-OMat | PBE | Pnma | 8.98 | −0.097 | 28", "MACE-MPA-0 | PBE | Pnma | 8.87 | −0.073 | 76", "Each potential's energies are on its own scale. It relaxed the elements too, and the listed phases that were likeliest to compete: 2 compounds of other formulas. In PET-MAD the energy above these competing phases is 19 meV per atom, which is the height above the mixture.", "In each potential, the lowest mixture is 64% MgB₇ (from the Materials Project, space group Imma) and 36% MgB₂ (from the Materials Project, space group P6/mmm), by atoms.", "The two that learned PBE differ by over 40 meV per atom in a height, although their atoms are arranged alike, so at least one of them is far off here.", "Relaxing the crystal took 19 steps in PET-MAD, 18 steps in PET-OMATPES (from PET-MAD's result), 16 steps in PET-OMat and 16 steps in MACE-MPA-0."]}, "run_times": {"this_calculation": ["The learned potentials MACE-MPA-0, PET-MAD, PET-OMat and PET-OMATPES, relaxation in each, 7 runs: from 23 s (3 atoms) to 46 s (32 atoms) on 4 vCPUs (AMD EPYC), summing to 3.8 min."]}}